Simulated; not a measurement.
{"formula": "Na2CaPuCl8", "space_group": "P2/m", "property": "electric field gradients and quadrupole couplings", "method": {"name": "r²SCAN+U (U = 1 eV on Pu)", "program": "dft", "known_error": "In our tests on 74 crystals, none a known magnet or with a U, 83 quadrupole couplings lay typically 10% from the measured ones, but small ones can be far off, and in four salts with nearly degenerate d orbitals Fe's Mössbauer splittings were mostly 1.6 to 3 times too large."}, "notes": ["The gradients are for atoms at rest. Vzz is the tensor's principal value of largest size. A coupling is the size of eQVzz/h, for the isotope's tabulated quadrupole moment Q (Stone, IAEA, INDC(NDS)-0833, 2021). A site's number counts its element's sites in the structure's order.", "Spin–orbit coupling is left out, which can move the gradients at and beside Pu. In our tests it moved some heavy elements' by next to nothing, and Bi's in Bi₂Se₃ by over half.", "The remaining notes are on the crystal's structure and ground state.", "r²SCAN+U can choose the wrong magnetic order, or give one to a crystal that really has none."], "caution": "Some of these results are doubtful; see the notes after them.", "structure": {"cell": {"a": 6.252, "b": 8.347, "c": 6.52, "beta": 92.55}, "sites": [["Na", "2i", 0, 0.236, 0], ["Ca", "1g", 0.5, 0, 0.5], ["Pu", "1h", 0.5, 0.5, 0.5], ["Cl", "2m", 0.2294, 0, 0.1809], ["Cl", "2n", 0.2368, 0.5, 0.1807], ["Cl", "4o", 0.2815, 0.266, 0.6594]], "relaxed_in": "r²SCAN+U (U = 1 eV on Pu)", "starting_structure": "a calculated one from the Alexandria database"}, "values": {"sites": {"Na": {"Vzz_1e21_V_per_m2": 0.74, "asymmetry": 0.07, "isotope": "23Na", "quadrupole_coupling_size_MHz": 1.86, "highest_NQR_line_MHz": 0.93}, "Ca": {"Vzz_1e21_V_per_m2": -4.57, "asymmetry": 0.42, "isotope": "43Ca", "quadrupole_coupling_size_MHz": 4.51, "highest_NQR_line_MHz": 0.95}, "Pu": {"Vzz_1e21_V_per_m2": null}, "Cl1": {"Vzz_1e21_V_per_m2": -2.63, "asymmetry": 0.82, "Vzz_axis": "at 88° to its shortest bond (to Ca)", "isotope": "35Cl", "quadrupole_coupling_size_MHz": 5.19, "highest_NQR_line_MHz": 2.87}, "Cl2": {"Vzz_1e21_V_per_m2": 6.87, "asymmetry": 0.39, "Vzz_axis": "towards a neighbouring Pu", "isotope": "35Cl", "quadrupole_coupling_size_MHz": 13.6, "highest_NQR_line_MHz": 6.95}, "Cl3": {"Vzz_1e21_V_per_m2": -5.99, "asymmetry": 0.99, "isotope": "35Cl", "quadrupole_coupling_size_MHz": 11.8, "highest_NQR_line_MHz": 6.81}}}, "ground_state": {"method": "r²SCAN+U", "program": "dft", "energy_above_hull_meV_per_atom": 34, "magnetic_order": "ferromagnetic", "kind_of_order_is_decided_in_this_method": false}, "notes_on_the_results": {"notes": ["In 10²¹ V/m², Vzz comes out as −29.7 (asymmetry 0.51) at Pu. That isn't given as a value, since the f shell may be partly filled, and this calculation can't be relied on for which of its orbitals are filled.", "By Löwdin's projections, Cl1's p orbital along the axis of Vzz holds 1.93 electrons, and the two across it 1.88 each on average; Cl2's p orbital along the axis of Vzz holds 1.73 electrons, and the two across it 1.85 each on average; Cl3's p orbital along the axis of Vzz holds 1.86 electrons, and the two across it 1.77 each on average. These counts move charge from anions to cations, so they compare only between sites with like neighbours, and to about 0.03 electron. In our tests an imbalance of under 0.2 electron followed the gradient poorly.", "The gradients are those of the magnetic state, whose order, uneven filling of the orbitals or slight distortion can give a site a gradient or an asymmetry that the structure's symmetry forbids. Where it makes a site's atoms differ, the largest is given. Vzz runs from ±5.80 to 5.99 at Cl3. An NQR line leaves out the hyperfine field of that order, which would split it.", "Where the asymmetry is near 1, Vzz's sign and axis say little.", "The remaining notes are on the crystal's structure and ground state.", "The ground state's moments on plutonium are the spins alone, without the orbital moments that spin–orbit coupling brings. The real moments on plutonium, and their order, may be quite different, or they may vanish.", "The magnetic order is undecided, since the lowest states are too close to rank with confidence.", "An order of the f orbitals strains the crystal by up to 0.8% and shifts atoms by up to 0.04 Å, which is averaged out in the structure that is given.", "The electrons with a U may settle in several states, and this is the lowest that a search found in this cell."]}, "run_times": {"this_property": ["r²SCAN+U single point with electric field gradients (12 atoms, 120 k-points, spin-polarised): 94 s on 16 vCPUs (Intel Xeon).", "r²SCAN+U single point (12 atoms, 120 k-points, spin-polarised): 2.4 min on 16 vCPUs (Intel Xeon).", "Together these used 63 vCPU-minutes."]}}